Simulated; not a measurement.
{"formula": "CdTe", "space_group": "F-43m", "property": "surface energy and band edges", "of": {"face": "(1 1 0)", "termination": "CdTe, with CdTe at 2.31 Å beneath it as cut"}, "method": {"name": "r²SCAN+rVV10 on a slab, with HSE06 for the band edges that are marked so", "program": "dft", "known_error": "In our tests on ten faces, ionisation energies were on average 0.4 eV off in HSE06 and 0.8 in r²SCAN, and up to 1.1 and 1.7 too low (MgO), and seven faces' affinities 0.3 and 0.4 eV off on average, and up to 0.9 and 1.2; the surface energy is untested."}, "notes": ["The cut breaks 6.7 Cd–Te (2.82 Å) bonds per nm², for the two new faces together.", "The slab is bare and stoichiometric. A learned potential (PET-OMat) chose its cut and starting positions, from which r²SCAN+rVV10 relaxed it, with its middle held. A reconstruction may have been missed.", "The remaining notes are on the crystal's structure and ground state.", "Without spin–orbit coupling, a narrow gap in r²SCAN+rVV10 of a compound of Sb, Te, Hg or Tl can be too wide as well as too narrow.", "With spin–orbit coupling a gap in r²SCAN+rVV10 is usually too narrow, so it needn't be nearer the real one than the gap without."], "structure": {"cell": {"a": 6.52}, "sites": [["Cd", "4a", 0, 0, 0], ["Te", "4c", 0.25, 0.25, 0.25]], "relaxed_in": "r²SCAN+rVV10", "starting_structure": "a measured one from the Crystallography Open Database", "slab": {"atoms": 20, "thickness_A": 23.1, "surface_cell": {"a": 4.61, "b": 6.52, "gamma": 90.0}}}, "values": {"surface_energy_J_per_m2": 0.37, "ionisation_energy_eV": 5.5, "electron_affinity_eV": 4.32, "ionisation_energy_hse06_eV": 5.73, "electron_affinity_hse06_eV": 4.16, "gap_at_face_eV": 1.17, "tensile_surface_stress_averaged_over_directions_N_per_m": 0.3, "outer_atoms_move_out_from_slab_middle_A": {"Cd": -0.61, "Te": 0.22}}, "measured": ["The measured ionisation energy is 5.78 eV, on the (110) face (quoted by Ye, arXiv:1603.01428, 2016).", "The measured electron affinity is 4.28 eV (quoted by Devi et al., Beilstein Journal of Nanotechnology, 2025).", "A measured value depends on the face, and on how clean and flat the surface was.", "Measured on CdTe (F-43m): electron affinity 4.28 eV.", "Measured on CdTe (cubic, F-43m): electron affinity 4.28 eV.", "Measured on CdTe (F-43m): electron affinity 4.4 eV (approximate value).", "Measured: ionisation energy 5.78 eV ((110) face, photothreshold)."], "ground_state": {"method": "r²SCAN+rVV10", "program": "dft", "energy_above_hull_meV_per_atom": 0, "magnetic_order": "none"}, "notes_on_the_results": {"notes": ["The values leave out spin–orbit coupling, which takes the crystal's gap from 1.17 to 0.91 eV, and can move both band edges."]}, "run_times": {"this_property": ["The learned potential PET-OMat, screening and relaxations of candidate slabs, 4 runs (at most 128 atoms): from 16 s (1 face) to 38 s (7 faces) on 16 vCPUs, summing to 2.1 min.", "r²SCAN+rVV10 relaxation in a fixed cell, 4 runs (cell with vacuum): from 67 s (14 atoms, 12 k-points, 4 steps) to 2.7 min (28 atoms, 9 k-points, 3 steps) on 16 vCPUs (AMD EPYC), summing to 7.3 min.", "r²SCAN+rVV10 single point, 10 runs: from 6 s (4 atoms, 128 k-points) to 2.9 min (20 atoms, 16 k-points, cell with vacuum) on 4 vCPUs (AMD EPYC), summing to 9.1 min.", "r²SCAN+rVV10 single point, 9 runs: from 19 s (2 atoms, 3,168 k-points) to 13 min (28 atoms, 72 k-points, cell with vacuum) on 16 vCPUs, summing to 32 min.", "r²SCAN+rVV10 single point (64 atoms, 30 k-points, cell with vacuum): 13 min on 32 vCPUs (AMD EPYC).", "r²SCAN+rVV10 single point with band energies, 2 runs (cell with vacuum): 88 s (20 atoms, 20 k-points, bands at 22 k-points) and 2.6 min (28 atoms, 16 k-points, bands at 16 k-points) on 16 vCPUs (AMD EPYC).", "r²SCAN+rVV10 single point with band energies, 2 runs (2 atoms, bands at 1 k-point): 3 s (5×5×5 k-mesh) and 4 s (6×6×6 k-mesh) on 4 vCPUs (AMD EPYC).", "HSE06 single point, 3 runs: from 14 s (2 atoms, 6×6×6 k-mesh) to 3.5 min (20 atoms, 4 k-points, cell with vacuum) on 16 vCPUs, summing to 6.3 min.", "Together these used 21 vCPU-hours.", "These runs were for 5 cuts of its faces together."]}}